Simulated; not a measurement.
{"material": "amorphous SiO₂/largely crystalline HfO₂ with an oxide layer of Ga", "family": "dipole layers between amorphous silica and largely crystalline hafnia", "design": {"dopant": "Ga", "codopant": null, "share": 50}, "added_cations_1e14_per_cm2": {"Ga": 7.26}, "method": "Learned potentials made this structure. NEP89 quenched the two films, and PET-MAD relaxed them, and then, with every mass set to 25 u, melted the middle of the stack at 5000 K, held it at 3200 K for 4.5 ps, cooled it to 1400 K in 9 ps and then to 100 K, and relaxed it. r²SCAN at 500 eV (PAW, Γ point, dipole correction) then relaxed it for up to 12 steps, towards 0.12 eV/Å. Atoms tagged 0 stayed where the potentials put them, and those tagged 2 moved as one body. The undoped stacks' and crystalline oxides' values were calculated beforehand in the DFT code, with the same PAW files. A threshold shift is the vacuum step of a blank, which is the same stack with a layer of HfO₂, less this stack's.", "check_against_measurements": "This method missed its check: for six elements, differences between mean shifts were 0.32 V off, where 0.25 was allowed and predicting no change gives 0.44. That supports a large change's direction, and not its size. The other quantities are unchecked. No measured shift was compared for Ga.", "limits": "There is no silicon channel, gate metal or fixed charge, and the layer was put at the interface by hand. The potentials have no explicit long-range electrostatics. PET-MAD's energies favour large dipoles more than r²SCAN's do, so it probably exaggerates differences between layers. The slab's free faces can set its gap. The melt's height is fixed by an assumed volume for each oxide, which the added thickness mostly repeats.", "note": "This is one small glass. Its step scatters from glass to glass by 0.6 to 1.2 V, depending on the layer, so only the mean of many is a prediction. A state's shares are as the DFT code divides it among the atoms, and another division would give other shares.", "zero_of_the_shifts": "The blank only adds HfO₂ to HfO₂, which should shift nothing, yet its vacuum step lies 0.26 ± 0.05 V from that of the stack with no layer, for an unknown cause. So the zero of these shifts is unsure by about that much, and those from the blank were mostly more negative than the measured ones.", "threshold_shift_of_all_cells_V": {"mean": 0.137, "standard_error": 0.067, "cells": 128, "mean_from_the_stack_with_no_layer": 0.402}, "r2SCAN": {"vacuum_step_hafnia_less_silica_eV": -1.401, "slab_gap_eV": 3.982, "highest_filled_state_shares": {"Si": 0.0, "O": 0.96, "Hf": 0.04, "Ga": 0.0}, "lowest_empty_state_shares": {"Si": 0.04, "O": 0.56, "Hf": 0.13, "Ga": 0.28}, "threshold_shift_V": -0.511, "largest_force_left_eV_per_angstrom": 0.11, "dopants": {"Ga": {"effective_coordination_number": 3.96, "oxygen_bond_angstrom": 1.859, "share_of_its_oxygens_on_Si": 0.46, "share_of_its_oxygens_on_Hf": 0.46}}, "Si_O_Si_bridges": 40, "oxygens_on_one_Si": 16, "O_O_bonds": 0}, "structure_from_the_learned_potentials": {"cell_angstrom": [10.5, 10.5, 28.0], "elements": "Si Si O O O O Si Si O Si Si Si O O Si O O O O O Si Si Si O Si Si O O Si Si O Si O O O O O Si Si O O O O O O O O O O O Si O Si O O O Si O O O Si O O O O O O O O Si Si O O O O O O O O Hf Hf O Hf Hf O O Hf O O Hf Hf O O O Hf O O O O O O O Hf O O Hf Hf Hf Hf O O Hf Hf O O O Hf Hf O O O O O O Hf O O Hf Hf O O O O Hf O O Hf O O O Hf O Hf O Ga O Ga O O O Ga Ga Ga O O O O Ga O O Ga O O Ga", "tags": "01010001011101111101010101100000111011110001101110110101101000011001101012222211222222211221121212121111111222211221222111212212121221111122111111111111111111111111", "positions_angstrom": [[0.085, 1.847, 6.115], [1.012, 8.123, 9.138], [5.733, 1.923, 8.778], [0.552, 5.276, 11.555], [9.48, 2.924, 5.484], [9.494, 8.159, 6.055], [8.336, 3.964, 6.111], [0.56, 9.434, 11.877], [6.788, 7.422, 5.825], [3.129, 3.145, 11.161], [6.883, 1.71, 9.939], [3.203, 0.36, 12.482], [6.843, 3.628, 5.536], [1.553, 2.929, 11.008], [4.458, 8.197, 11.245], [3.574, 4.272, 12.182], [5.987, 7.83, 11.735], [9.682, 10.3, 11.706], [8.656, 5.58, 6.006], [7.472, 9.958, 13.016], [0.212, 9.227, 6.406], [5.621, 2.447, 17.142], [4.4, 2.756, 8.382], [3.346, 0.89, 14.127], [8.275, 7.118, 6.487], [8.655, 7.324, 9.633], [1.284, 8.992, 10.482], [4.267, 8.167, 5.044], [3.259, 9.254, 5.794], [3.869, 7.798, 8.162], [1.657, 8.867, 5.683], [5.261, 3.991, 5.797], [5.48, 2.515, 13.843], [7.901, 6.199, 10.589], [9.715, 2.919, 12.065], [4.216, 2.88, 5.172], [4.106, 9.658, 11.908], [4.076, 2.367, 14.631], [8.46, 5.543, 14.228], [3.72, 3.389, 9.677], [1.594, 2.156, 5.566], [10.28, 0.24, 5.919], [2.362, 7.375, 8.59], [4.57, 8.126, 9.611], [1.638, 10.464, 12.569], [8.092, 7.309, 8.107], [8.359, 1.65, 9.252], [3.463, 7.114, 11.897], [5.926, 5.28, 12.169], [3.715, 9.208, 7.364], [6.918, 6.521, 11.839], [8.29, 8.635, 10.507], [5.203, 6.975, 5.723], [7.761, 6.726, 13.276], [8.313, 3.641, 7.691], [6.941, 0.272, 10.691], [8.078, 9.928, 11.496], [0.012, 2.103, 7.717], [10.264, 7.124, 9.484], [4.516, 6.73, 7.163], [3.172, 1.799, 5.843], [5.078, 5.465, 5.097], [3.427, 1.845, 7.454], [7.909, 4.07, 13.759], [6.746, 2.863, 11.043], [3.462, 0.288, 5.287], [4.916, 3.97, 7.409], [3.648, 1.67, 11.677], [3.003, 3.52, 14.573], [9.313, 2.744, 8.585], [0.183, 3.775, 11.101], [0.502, 9.185, 8.025], [8.0, 6.055, 15.69], [4.426, 4.102, 21.144], [1.95, 2.347, 22.901], [4.759, 5.852, 22.955], [10.009, 2.345, 22.956], [1.95, 5.85, 22.902], [3.022, 0.169, 17.094], [9.705, 5.885, 17.475], [3.316, 9.349, 21.428], [7.199, 9.351, 22.9], [5.904, 7.598, 22.53], [0.652, 4.094, 22.531], [4.426, 0.6, 21.144], [1.899, 7.6, 20.943], [0.652, 7.596, 22.53], [0.532, 7.561, 16.697], [8.214, 8.999, 15.506], [0.655, 0.595, 22.531], [8.567, 9.348, 21.428], [8.865, 3.918, 17.348], [5.929, 5.778, 19.13], [9.679, 0.597, 21.143], [4.377, 9.14, 17.089], [7.149, 7.596, 20.943], [8.913, 0.384, 17.502], [1.95, 9.347, 22.901], [0.634, 9.402, 18.567], [7.2, 5.851, 22.903], [8.302, 2.33, 19.326], [3.13, 9.266, 19.243], [7.277, 4.064, 18.823], [2.058, 6.027, 14.319], [5.769, 2.207, 18.751], [1.717, 7.666, 18.83], [1.883, 4.078, 18.683], [3.315, 5.852, 21.429], [5.902, 0.598, 22.531], [4.758, 9.348, 22.955], [7.197, 2.347, 22.9], [6.569, 7.535, 15.202], [7.315, 0.082, 14.906], [10.01, 5.846, 22.953], [1.899, 4.099, 20.945], [3.199, 7.356, 17.231], [8.566, 2.345, 21.429], [8.566, 5.846, 21.428], [4.756, 2.352, 22.956], [8.152, 9.354, 19.435], [2.901, 2.332, 19.35], [2.863, 8.885, 15.139], [9.676, 4.094, 21.144], [0.246, 2.956, 15.062], [3.316, 2.351, 21.428], [7.149, 0.598, 20.944], [0.762, 2.213, 18.066], [5.901, 4.1, 22.532], [9.745, 2.083, 16.752], [7.146, 4.1, 20.945], [8.393, 5.785, 19.181], [1.899, 0.601, 20.943], [9.677, 7.597, 21.141], [7.128, 7.677, 18.828], [8.762, 7.73, 17.661], [3.127, 5.865, 19.299], [7.276, 0.587, 18.77], [3.325, 4.199, 17.38], [4.428, 7.6, 21.142], [10.009, 9.346, 22.955], [1.938, 0.599, 18.798], [0.918, 4.827, 16.847], [4.53, 5.684, 17.768], [5.877, 9.493, 18.37], [6.395, 3.538, 12.636], [5.601, 9.41, 15.455], [2.077, 10.492, 15.426], [0.386, 0.169, 16.003], [5.066, 6.491, 14.452], [5.83, 7.29, 17.061], [4.12, 5.809, 13.0], [9.43, 2.8, 13.779], [0.708, 6.382, 12.937], [9.977, 3.761, 9.651], [10.053, 5.525, 14.16], [5.998, 4.065, 17.118], [8.659, 1.573, 14.873], [1.515, 4.321, 15.202], [6.739, 1.332, 16.68], [0.565, 5.966, 18.98], [9.84, 9.249, 17.05], [4.391, 2.088, 16.185], [0.365, 8.142, 12.834], [2.016, 7.374, 15.617]]}, "structure_after_r2SCAN": {"cell_angstrom": [10.5, 10.5, 28.0], "elements": "Si Si O O O O Si Si O Si Si Si O O Si O O O O O Si Si Si O Si Si O O Si Si O Si O O O O O Si Si O O O O O O O O O O O Si O Si O O O Si O O O Si O O O O O O O O Si Si O O O O O O O O Hf Hf O Hf Hf O O Hf O O Hf Hf O O O Hf O O O O O O O Hf O O Hf Hf Hf Hf O O Hf Hf O O O Hf Hf O O O O O O Hf O O Hf Hf O O O O Hf O O Hf O O O Hf O Hf O Ga O Ga O O O Ga Ga Ga O O O O Ga O O Ga O O Ga", "tags": "01010001011101111101010101100000111011110001101110110101101000011001101012222211222222211221121212121111111222211221222111212212121221111122111111111111111111111111", "positions_angstrom": [[0.085, 1.847, 6.115], [0.996, 8.082, 9.105], [5.733, 1.923, 8.778], [0.613, 5.161, 11.491], [9.48, 2.924, 5.484], [9.494, 8.159, 6.055], [8.336, 3.964, 6.111], [0.54, 9.304, 11.878], [6.788, 7.422, 5.825], [3.121, 2.973, 11.115], [6.906, 1.59, 9.877], [3.238, 0.16, 12.376], [6.843, 3.628, 5.536], [1.547, 2.781, 10.946], [4.512, 8.003, 11.202], [3.59, 4.025, 12.196], [6.032, 7.611, 11.704], [9.677, 10.196, 11.728], [8.656, 5.58, 6.006], [7.41, 9.792, 12.896], [0.212, 9.227, 6.406], [5.74, 2.098, 16.996], [4.4, 2.756, 8.382], [3.47, 0.606, 14.004], [8.275, 7.118, 6.487], [8.693, 7.193, 9.599], [1.245, 8.908, 10.473], [4.267, 8.167, 5.044], [3.259, 9.254, 5.794], [3.869, 7.798, 8.162], [1.657, 8.867, 5.683], [5.261, 3.991, 5.797], [5.546, 2.27, 13.768], [7.933, 6.027, 10.487], [9.71, 2.813, 11.926], [4.216, 2.88, 5.172], [4.142, 9.46, 11.832], [4.165, 2.061, 14.552], [8.528, 5.249, 14.13], [3.711, 3.366, 9.672], [1.594, 2.156, 5.566], [10.28, 0.24, 5.919], [2.362, 7.375, 8.59], [4.633, 8.029, 9.579], [1.667, 10.285, 12.572], [8.092, 7.309, 8.107], [8.386, 1.606, 9.204], [3.506, 6.907, 11.805], [5.941, 5.058, 12.055], [3.715, 9.208, 7.364], [6.946, 6.284, 11.744], [8.371, 8.465, 10.528], [5.203, 6.975, 5.723], [7.823, 6.425, 13.169], [8.313, 3.641, 7.691], [6.994, 0.095, 10.52], [8.088, 9.793, 11.422], [0.012, 2.103, 7.717], [10.297, 7.016, 9.405], [4.516, 6.73, 7.163], [3.172, 1.799, 5.843], [5.078, 5.465, 5.097], [3.427, 1.845, 7.454], [7.968, 3.79, 13.678], [6.813, 2.65, 11.054], [3.462, 0.288, 5.287], [4.916, 3.97, 7.409], [3.621, 1.463, 11.534], [3.066, 3.176, 14.519], [9.313, 2.744, 8.585], [0.214, 3.68, 11.026], [0.502, 9.185, 8.025], [8.035, 5.722, 15.583], [4.632, 3.694, 20.895], [2.155, 1.938, 22.653], [4.964, 5.443, 22.707], [10.214, 1.936, 22.707], [2.155, 5.441, 22.654], [3.131, -0.218, 16.871], [9.875, 5.514, 17.246], [3.521, 8.94, 21.18], [7.404, 8.942, 22.651], [6.109, 7.189, 22.281], [0.858, 3.686, 22.282], [4.632, 0.191, 20.896], [2.104, 7.191, 20.694], [0.857, 7.187, 22.281], [0.696, 7.186, 16.481], [8.308, 8.59, 15.245], [0.86, 0.186, 22.283], [8.772, 8.939, 21.18], [9.036, 3.558, 17.103], [6.121, 5.373, 18.903], [9.884, 0.188, 20.895], [4.497, 8.78, 16.982], [7.354, 7.187, 20.694], [9.005, -0.044, 17.194], [2.155, 8.938, 22.653], [0.795, 9.013, 18.365], [7.406, 5.442, 22.654], [8.523, 1.926, 19.055], [3.328, 8.86, 18.981], [7.469, 3.679, 18.576], [2.16, 5.722, 14.109], [5.951, 1.891, 18.601], [1.87, 7.26, 18.608], [2.069, 3.673, 18.445], [3.521, 5.443, 21.18], [6.107, 0.189, 22.282], [4.963, 8.939, 22.707], [7.402, 1.938, 22.652], [6.644, 7.225, 15.039], [7.418, -0.262, 14.824], [10.215, 5.437, 22.705], [2.104, 3.69, 20.697], [3.343, 6.97, 17.01], [8.771, 1.936, 21.181], [8.772, 5.438, 21.18], [4.961, 1.943, 22.708], [8.348, 8.971, 19.192], [3.077, 1.918, 19.105], [2.999, 8.531, 14.9], [9.882, 3.685, 20.896], [0.31, 2.63, 14.847], [3.521, 1.942, 21.18], [7.354, 0.189, 20.696], [0.922, 1.826, 17.83], [6.106, 3.691, 22.283], [9.873, 1.696, 16.541], [7.352, 3.691, 20.697], [8.583, 5.403, 18.946], [2.104, 0.192, 20.695], [9.882, 7.188, 20.893], [7.316, 7.301, 18.596], [8.942, 7.358, 17.434], [3.31, 5.487, 19.064], [7.436, 0.197, 18.554], [3.535, 3.792, 17.206], [4.633, 7.191, 20.893], [10.214, 8.937, 22.706], [2.072, 0.222, 18.557], [1.102, 4.468, 16.646], [4.714, 5.304, 17.55], [6.042, 9.142, 18.207], [6.409, 3.349, 12.607], [5.708, 9.08, 15.333], [2.208, 10.122, 15.196], [0.526, -0.193, 15.8], [5.084, 6.174, 14.389], [5.957, 6.973, 16.922], [4.094, 5.596, 12.935], [9.452, 2.47, 13.607], [0.736, 6.239, 12.877], [9.998, 3.781, 9.596], [10.128, 5.292, 14.098], [6.166, 3.689, 16.89], [8.751, 1.232, 14.705], [1.553, 4.0, 14.96], [6.857, 0.985, 16.534], [0.727, 5.586, 18.769], [10.021, 8.861, 16.83], [4.503, 1.696, 16.079], [0.355, 7.99, 12.807], [2.205, 7.028, 15.438]]}, "run_times": ["melt and quench of 2 cells with the learned potential PET-MAD, 64 runs (164 atoms): 2,658 to 6,344 s each on 4 vCPUs (AMD EPYC, Intel Xeon).", "r²SCAN relaxation, 128 runs (164 atoms): 89 to 1,094 s each on 16 vCPUs (AMD EPYC, Intel Xeon).", "HSE06 single point, 4 runs (164 atoms): 358 to 728 s each on 16 vCPUs (AMD EPYC, Intel Xeon)."]}